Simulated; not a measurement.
{"formula": "Tm(NO3)3", "space_group": "P2_1/c", "property": "surface energy and band edges", "of": {"face": "(1 0 1)", "termination": "O (out of NO3), with O (out of NO) at 0.78 Å, half a plane of O at 0.87 Å, N (out of NO) at 0.99 Å, TmO at 1.28 Å, NO2 (out of NO3) at 1.84 Å and NO2 at 2.14 Å beneath it as cut"}, "method": {"name": "r²SCAN+rVV10 on a slab, with HSE06 for the band edges that are marked so", "program": "our DFT code", "known_error": "In our tests on ten faces, ionisation energies were on average 0.4 eV off in HSE06 and 0.8 in r²SCAN, and up to 1.1 and 1.7 too low (MgO), and seven faces' affinities 0.3 and 0.4 eV off on average, and up to 0.9 and 1.2; the surface energy is untested."}, "notes": ["The band edges are the crystal's own, and leave out the face's states in the gap.", "Layers, chains or molecules can stay where the learned potential left them, with forces under the limit, so the outer atoms' moves are unsure.", "The cut isn't flat, but goes round some atoms.", "The cut breaks 4.5 Tm–O (2.36 to 2.69 Å) bonds per nm², for the two new faces together.", "The band edges leave out the 4f levels of Tm, which may really lie in the gap and set the ionisation energy or the affinity.", "The slab is bare and stoichiometric. A learned potential (PET-OMat) chose its cut and starting positions, from which r²SCAN+rVV10 relaxed it, with its middle held. A reconstruction may have been missed.", "The remaining notes are on the crystal's structure and ground state.", "Tm is calculated as trivalent, with its 4f electrons held in the core, so their moment and levels are left out. Its PAW file is pslibrary's, regenerated with an added f projector that was set by agreement with VASP.", "Tm's empty 4f level may really lie below the conduction band, and narrow the gap.", "The gap in r²SCAN+rVV10 is usually too narrow, unless a real 4f level lies inside it."], "structure": {"cell": {"a": 10.823, "b": 6.004, "c": 9.417, "beta": 92.86}, "sites": [["Tm", "4e", 0.2362, 0.1784, 0.211], ["N", "4e", 0.0093, 0.1121, 0.6731], ["N", "4e", 0.2875, 0.73, 0.1965], ["N", "4e", 0.3842, 0.2158, 0.9705], ["O", "4e", 0.0496, 0.2591, 0.0813], ["O", "4e", 0.0804, 0.0687, 0.7796], ["O", "4e", 0.096, 0.5331, 0.8413], ["O", "4e", 0.22, 0.6768, 0.6014], ["O", "4e", 0.2649, 0.2339, 0.9547], ["O", "4e", 0.3132, 0.5291, 0.1893], ["O", "4e", 0.33, 0.6538, 0.7975], ["O", "4e", 0.4252, 0.1526, 0.0892], ["O", "4e", 0.4463, 0.2375, 0.3703]], "relaxed_in": "r²SCAN+rVV10", "starting_structure": "a calculated one from the Materials Project", "slab": {"atoms": 156, "thickness_A": 20.8, "surface_cell": {"a": 6.0, "b": 14.7, "gamma": 90.0}}}, "values": {"surface_energy_J_per_m2": 0.32, "ionisation_energy_eV": 8.14, "electron_affinity_eV": 4.24, "ionisation_energy_hse06_eV": 9.13, "electron_affinity_hse06_eV": 3.77, "gap_at_face_eV": 2.86, "filled_surface_states_above_valence_top_eV": 0.82, "empty_surface_states_below_conduction_bottom_eV": 0.22, "tensile_surface_stress_averaged_over_directions_N_per_m": 0.4, "outer_atoms_move_out_from_slab_middle_A": {"O": -0.03}}, "ground_state": {"method": "r²SCAN+rVV10", "program": "our DFT code", "energy_above_hull_meV_per_atom": 0, "magnetic_order_without_4f_moments": "none"}, "run_times": {"this_property": ["The learned potential PET-OMat, first guess at the structure, which DFT may not use (52 atoms): 15 s on 4 vCPUs (Intel Xeon).", "The learned potential PET-OMat, screening and relaxations of candidate slabs, 5 runs: from 10 s (at most 128 atoms) to 16 min (at most 200 atoms, 7 faces) on 16 vCPUs, summing to 42 min.", "Our DFT code, r²SCAN+rVV10 relaxation in a fixed cell, 6 runs (cell with vacuum): from 20 s (52 atoms, 6 k-points, 7 steps) to 6.2 min (260 atoms, 3 k-points, 8 steps) on 16 vCPUs, summing to 14 min.", "Our DFT code, r²SCAN+rVV10 single point, 12 runs: from 7 s (52 atoms, 4 k-points, cell with vacuum) to 2.9 min (260 atoms, 4 k-points, cell with vacuum) on 16 vCPUs, summing to 8.8 min.", "Our DFT code, r²SCAN+rVV10 single point with band energies, 5 runs: from 8 s (52 atoms, 18 k-points, bands at 1 k-point) to 12 min (260 atoms, 4 k-points, bands at 11 k-points, cell with vacuum) on 16 vCPUs, summing to 18 min.", "Our DFT code, HSE06 single point, 2 runs (52 atoms): 3.4 min (12 k-points) and 12 min (4 k-points, cell with vacuum) on 16 vCPUs.", "Our DFT code, HSE06 single point, 2 runs (2 k-points, cell with vacuum): 15 min (104 atoms) and 62 min (156 atoms) on 32 vCPUs (Intel Xeon).", "Together these used 67 vCPU-hours.", "These runs were for 3 cuts of its faces together."]}}